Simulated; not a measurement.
{"formula": "BaLa2GeN4", "space_group": "Cmcm", "property": "refractive index and optical absorption", "method": {"name": "r²SCAN by independent particles, moved to HSE06's gap, without excitons, local fields, phonons or spin–orbit coupling", "program": "dft", "known_error": "In our tests on 54 crystals with direct gaps over 1.2 eV, it missed the refractive index measured below the gap by 3% on average, while Abbe numbers were about a quarter too high, and absorption near the edge was often only half the measured."}, "notes": ["r²SCAN misplaces the f levels of La, so the transitions from or to them are unreliable.", "The onsets share the error of HSE06's gap. In our tests on 150 semiconductors to which it gave 1 to 4 eV, HSE06 missed the measured gap by 0.3 eV on average, and was up to about 1 eV too narrow in ionic ones.", "Coordinates of k are in the reciprocal axes of the conventional cell."], "caution": "Some of these results are doubtful; see the notes after them.", "structure": {"cell": {"a": 3.611, "b": 12.745, "c": 12.383}, "sites": [["Ba", "4c", 0, 0.0901, 0.25], ["La", "8f", 0, 0.3695, 0.0412], ["Ge", "4c", 0, 0.8145, 0.25], ["N", "4a", 0, 0, 0], ["N", "4c", 0, 0.4022, 0.25], ["N", "8f", 0, 0.2623, 0.6254]], "relaxed_in": "r²SCAN", "starting_structure": "a calculated one from the Alexandria database"}, "values": {"refractive_index_at_long_wavelengths": 2.57, "electronic_permittivity": 6.6, "refractive_index_at_589_nm": 2.83, "refractive_index_at_589_nm_by_polarisation": {"along a": 2.89, "along b": 2.86, "along c": 2.76}, "birefringence_at_long_wavelengths": 0.084, "birefringence_at_589_nm": 0.13, "abbe_number": null, "onset_of_direct_absorption_at_1_per_μm_eV": 2.04, "onset_above_band_gap_eV": 0.6, "onset_of_direct_absorption_at_10_per_μm_eV": 2.81, "direct_absorption_at_589_nm_per_μm": 1.6, "efficiency_of_an_ideal_solar_cell_0.5_μm_thick_by_direct_absorption_percent": 14.3}, "ground_state": {"method": "r²SCAN", "program": "dft", "energy_above_hull_meV_per_atom": 51, "magnetic_order": "none"}, "notes_on_the_results": {"notes": ["Every transition is moved up by 0.64 eV, which makes the least direct gap 1.61 eV, as in HSE06. The band gap in HSE06 is 1.44 eV, and without phonons nothing is absorbed between the two.", "The transition across r²SCAN's least direct gap, at the zone-boundary point k = (0, 1, 0), is forbidden or nearly so: its Kane energy 2|p|²/m is under 0.01 eV. The first transition at that point whose mean Kane energy is 1 eV or more lies 1.21 eV higher.", "Direct absorption that is under 1 per μm, but can still matter in a thick piece, begins at the least direct gap of 1.61 eV.", "Some polarisation reaches 1 per μm at 2.01 eV, and at 2.27 eV all of them do, a spread of 0.26 eV. By axis, it is first reached at 2.24 eV along a, 2.01 eV along b and 2.27 eV along c.", "Up to 9 eV, the mean ε₂, smoothed, has peaks of 8.0 at 5.6 eV and 7.1 at 7.3 eV.", "Light of 589 nm lies above the direct gap, so the index there is the real part of a complex one, which we haven't tested and which can change fast with the wavelength. The mean index rises by 0.1826 from 656 to 486 nm, for an Abbe number of 10.0, which doesn't count, since the crystal absorbs at or near those wavelengths.", "Sunlight (AM1.5G) offers 31.2 mA/cm² above the band gap of 1.44 eV, of which a film 500 nm thick on a mirror, with no reflection at its front, absorbs 13.9 by direct transitions. With only the radiative loss of a perfect absorber with that gap, a film's efficiency would be 14.3%.", "Spin–orbit coupling, which is left out, narrows the band gap by 0.06 eV, and may move the onsets by as much.", "The remaining notes are on the crystal's structure and ground state.", "At its size, the gap in r²SCAN is typically 20 to 40% too narrow, by our tests, and can be under half the real one."]}, "run_times": {"this_property": ["HSE06 single point (16 atoms, 96 k-points): 44 s on 16 vCPUs (AMD EPYC).", "r²SCAN single point with independent-particle optics, 2 runs (16 atoms, 180 k-points): 40 s (1 k-point for the optics, 81 empty bands) and 21 min (115 empty bands) on 4 vCPUs (AMD EPYC).", "Together these used 98 vCPU-minutes."]}}